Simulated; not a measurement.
{"formula": "Pd2Si", "space_group": "P-62m", "property": "relaxed structure and ground state", "method": {"name": "BEEF-vdW", "program": "VASP 6.6.1", "in_general": "The crystal is relaxed with density functional theory in VASP, a plane-wave PAW code, using BEEF-vdW, a nonlocal van der Waals functional that was trained on molecules, solids and surfaces, with spin. DFT starts from a learned potential's guess (PET-MAD or PET-OMat) where that lies near the starting structure, and from the starting structure too where the guess goes far. A few collinear magnetic orders are tried wherever a moment survives, and the relaxation keeps the starting symmetry unless such an order lowers it. All this is at 0 K, for perfectly ordered crystals, without zero-point energy, spin–orbit coupling or a Hubbard U. VASP gives the energies, forces and stresses, and our own optimiser moves the atoms and the cell, with the stress corrected for the finite cutoff."}, "values": {"volume_Å3_per_atom": 14.64, "density_g_per_cm3": 9.11, "formation_energy_eV_per_atom": -0.631, "band_gap_eV": 0.0, "magnetic_order": "none"}, "structure": {"cell": {"a": 6.553, "c": 3.542}, "sites": [["Pd", "3f", 0.3949, 0, 0], ["Pd", "3g", 0.7361, 0, 0.5], ["Si", "1a", 0, 0, 0], ["Si", "2d", "1/3", "2/3", 0.5]], "relaxed_in": "BEEF-vdW", "starting_structure": "a measured one from the Crystallography Open Database", "before_relaxation": {"space_group": "P-62m", "cell": {"a": 6.496, "c": 3.433}, "sites": [["Pd", "3f", 0.3938, 0, 0], ["Pd", "3g", 0.7364, 0, 0.5], ["Si", "1a", 0, 0, 0], ["Si", "2d", "1/3", "2/3", 0.5]]}}, "measured": ["Measured at an unlisted temperature: a = 6.496 Å and c = 3.433 Å (Acta Chemica Scandinavica 20, 2381, 1966; COD 9017376). The relaxed volume is 5.0% larger. In the measured cell, the relaxed fractional coordinates put every atom within 0.01 Å of its measured place."], "notes_on_the_results": {"notes": ["Relaxed Pd₂Si: space group P-62m, 9 atoms in the primitive cell, 14.64 Å³ per atom, 9.11 g/cm³", "Neighbours: Pd1 has 5 Si (1 at 2.59 and 4 at 2.68 Å) and 6 Pd (2 at 2.85 and 4 at 2.89 Å). Pd2 has 4 Si (2 at 2.44 and 2 at 2.48 Å) and 8 Pd (2 at 2.85, 4 at 2.89 and 2 at 3.00 Å) [distorted cuboctahedron]. Si1 has 9 Pd (6 at 2.48 and 3 at 2.59 Å) [tricapped trigonal prism]. Si2 has 9 Pd (3 at 2.44 and 6 at 2.68 Å). The shortest Si–Si distance is 3.54 Å.", "Formation energy: −0.631 eV per atom, from fcc Pd (space group Fm-3m, ferromagnetic in BEEF-vdW, unlike the real metal) and Si (space group Fd-3m).", "Magnetism: no moments. No lower state came from starting with parallel spins.", "Band gap (BEEF-vdW): none, so it is a metal. Its electrons could fill whole bands, but these overlap the next by at least 1.65 eV. The density of states at the Fermi level, averaged over about 0.1 eV, is 0.21 per eV per atom."]}, "run_times": {"this_calculation": ["VASP, BEEF-vdW single point, 4 runs (9 atoms): from 39 s (45 k-points, spin-polarised, light settings) to 2.6 min (225 k-points, spin-polarised, light settings) on 16 vCPUs, summing to 5.0 min.", "The learned potential PET-OMat, finite-difference Hessian to precondition DFT's relaxation, 2 runs (9 atoms): 11 to 12 s each on 4 vCPUs (AMD EPYC).", "VASP, BEEF-vdW relaxation, 2 runs (9 atoms): 2.8 min (396 k-points, 3 steps) and 4.2 min (225 k-points, 4 steps) on 16 vCPUs.", "VASP, BEEF-vdW single point with band energies (9 atoms, 396 k-points, bands at 98 k-points): 3.0 min on 16 vCPUs (AMD EPYC).", "Together these used 4.0 vCPU-hours."]}}